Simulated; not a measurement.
{"formula": "Y11Mg9Pt4", "space_group": "Cmmm", "property": "relaxed structure and formation energy", "method": {"name": "r²SCAN", "program": "dft", "known_error": "On alloys and other crystals with few anions or none in our tests, it missed measured formation enthalpies by 0.05 eV per atom and volumes by 1.5% on average. Its competing phases and elements may have used any of our builds. Put on one zero, their energies agreed within 0.13 meV per atom in nine of ten, but about one magnetic run in fifty ended in another state."}, "notes": ["A learned potential took the relaxation's first steps, and DFT finished it. No distortion of lower symmetry was looked for, except any that an order of spins or orbitals brings, so the crystal may be unstable against one.", "The values with spin–orbit coupling rest on a further run, with no atom moved and the spins started along c. All the others leave it out.", "The hull is built from a list of measured and predicted phases of these elements, in the same method. Most of those were relaxed by a learned potential and then loosely by DFT, which in a few left the potential's cell as it was.", "In our tests the cohesive energies of 22 transition metals missed by 0.4 eV per atom on average, and a compound carries its elements' errors in proportion.", "The states at the Fermi level are averaged over about 0.1 eV.", "A label such as Y1 counts that element's sites, in the structure's order.", "The formation energy is relative to hcp Y (ferromagnetic in r²SCAN, unlike the real metal; the moments lower that metal by about 40 meV per Y atom), hcp Mg and fcc Pt.", "Our list of phases has no other structure of this formula, so none was compared."], "caution": "Some of these results are doubtful; see the notes after them.", "values": {"formation_energy_eV_per_atom": -0.567, "energy_above_hull_meV_per_atom": 0, "cohesive_energy_eV_per_atom": 4.04, "band_gap_eV": 0.0, "states_at_fermi_level_per_eV_per_atom": 0.86, "unenhanced_sommerfeld_coefficient_mJ_per_K2_per_mol_of_atoms": 2.03, "density_g_per_cm3": 5.4, "volume_Å3_per_atom": 25.33, "magnetic_order": "ferromagnetic", "kind_of_order_is_decided_in_this_method": false, "net_moment_μB_per_formula_unit": 0.89, "formation_energy_with_spin_orbit_eV_per_atom": -0.561, "band_gap_with_spin_orbit_eV": 0.0, "states_at_fermi_level_with_spin_orbit_per_eV_per_atom": 0.86, "dimensions_of_bonding": 3, "is_polar": false, "nearest_neighbours_Å": {"Y–Pt": 2.84, "Mg–Pt": 3.08, "Y–Mg": 3.21}, "neighbours": {"Y1": "8 Mg at 3.25 Å and 4 Y (2 at 3.53 and 2 at 3.70 Å) [cuboctahedron]", "Y2 and Y4": "4 Pt at 2.94 to 2.96 Å, 6 Mg at 3.35 to 3.47 Å and 2 Y at 3.70 Å", "Y3": "8 Mg (4 at 3.34 and 4 at 3.44 Å) and 5 Y (1 at 3.53, 2 at 3.65 and 2 at 3.70 Å)", "Y5": "2 Pt at 2.84 Å (81° apart), 6 Mg (2 at 3.21, 2 at 3.25 and 2 at 3.47 Å) and 4 Y (1 at 3.64, 1 at 3.65 and 2 at 3.70 Å)", "Mg1": "4 Pt at 3.14 Å, 8 Y (4 at 3.35 and 4 at 3.39 Å) and 2 Mg at 3.70 Å", "Mg2 and Mg3": "3 Mg (1 at 3.12 to 3.17 and 2 at 3.70 Å), 1 Pt at 3.08 to 3.15 Å and 8 Y at 3.21 to 3.47 Å [distorted anticuboctahedron]", "Pt": "6 Y (2 at 2.84, 2 at 2.94 and 2 at 2.96 Å) and 3 Mg (1 at 3.08, 1 at 3.14 and 1 at 3.15 Å)"}, "shortest_distances_of_other_pairs_Å": {"Pt–Pt": 3.7}, "lowest_mixture_of_other_formulas": [{"formula": "Y5Mg4Pt2", "space_group": "Pbam", "share_of_atoms": 0.917, "formation_energy_eV_per_atom": -0.608, "structure_is_by_analogy": true}, {"formula": "YMg", "space_group": "Pm-3m", "share_of_atoms": 0.083, "formation_energy_eV_per_atom": -0.112, "structure_is_from": "the Materials Project"}], "energy_above_that_mixture_meV_per_atom": 0}, "structure": {"cell": {"a": 14.749, "b": 22.288, "c": 3.699}, "sites": [["Y", "2a", 0, 0, 0], ["Y", "4g", 0.3104, 0, 0], ["Y", "4i", 0, 0.1583, 0], ["Y", "4i", 0, 0.3728, 0], ["Y", "8p", 0.2471, 0.1684, 0], ["Mg", "2c", 0.5, 0, 0.5], ["Mg", "8q", 0.1059, 0.2614, 0.5], ["Mg", "8q", 0.1464, 0.071, 0.5], ["Pt", "8q", 0.1497, 0.3998, 0.5]], "relaxed_in": "r²SCAN", "before_relaxation": {"source": "a guess, made by putting other elements into another crystal's structure, and relaxing or resizing it with learned potentials", "space_group": "Cmmm", "cell": {"a": 14.828, "b": 22.295, "c": 3.699}, "sites": [["Y", "2a", 0, 0, 0], ["Y", "4g", 0.31, 0, 0], ["Y", "4i", 0, 0.1582, 0], ["Y", "4i", 0, 0.3726, 0], ["Y", "8p", 0.2484, 0.1681, 0], ["Mg", "2c", 0.5, 0, 0.5], ["Mg", "8q", 0.1069, 0.26, 0.5], ["Mg", "8q", 0.1455, 0.0721, 0.5], ["Pt", "8q", 0.1493, 0.4, 0.5]]}}, "notes_on_the_results": {"notes": ["Another state ties with parallel spins, which are shown by convention.", "The relaxed crystal is itself among the listed phases, one built by analogy with a form of Y₁₁Mg₉Zn₄.", "The magnetic order is undecided, since the lowest states are too close to rank with confidence. DFT often gives a metal weak moments that the real one lacks, so this one's may not be real."]}, "run_times": {"relaxation_and_ground_state": ["The learned potential PET-MAD, first guess at the structure, which DFT may not use (24 atoms): 10 s on 4 vCPUs (AMD EPYC).", "r²SCAN single point, 2 runs (24 atoms): 20 s (56 k-points, light settings) and 22 s (18 k-points, spin-polarised) on 4 vCPUs (AMD EPYC).", "r²SCAN single point, 15 runs (spin-polarised): from 13 s (24 atoms, 80 k-points, light settings) to 4.6 min (48 atoms, 88 k-points) on 16 vCPUs, summing to 28 min.", "r²SCAN relaxation (24 atoms, 64 k-points, spin-polarised, 5 steps): 23 s on 16 vCPUs (AMD EPYC).", "r²SCAN single point with band energies (24 atoms, 176 k-points, bands at 94 k-points, spin-polarised): 2.6 min on 16 vCPUs (Intel Xeon).", "r²SCAN single point with density of states (24 atoms, 32 k-points, 256-point k-mesh for the density of states, spin-polarised): 66 s on 16 vCPUs (Intel Xeon).", "r²SCAN+SOC single point with density of states (24 atoms, 32 k-points, 256-point k-mesh for the density of states): 4.8 min on 16 vCPUs (Intel Xeon).", "Together these used 9.9 vCPU-hours."]}}